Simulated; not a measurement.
{"formula": "PbTe", "space_group": "Fm-3m", "property": "the band gap in LAK, TASK, mTASK or HLE17, semilocal stand-ins for a hybrid", "method": {"name": "a meta-GGA made for gaps, starting from the crystal as relaxed in r²SCAN+rVV10", "program": "VASP 6.6.1", "settings": {"functional": "TASK"}, "run_in": "TASK", "in_general": "Each meta-GGA is self-consistent on the ground state's structure and magnetic order, without spin–orbit coupling. In our tests against measured gaps, mean errors for s–p semiconductors and wide-gap insulators were: TASK +0.1 and −0.5 eV, mTASK +0.4 and +0.5, LAK −0.2 and −2.4, HLE17 −0.3 and −1.7, and r²SCAN −0.6 and −2.5. All were low for oxides with empty d shells, and TASK averaged −0.7 in oxides and fluorides. VASP gives the levels, and our own scripts find the band edges. Any check in GPAW calls Libxc through a wrapper of our own for LAK and HLE17, and makes some of its PAW files afresh.", "caveats": ["With Tl, Pb or Bi, TASK's gaps lay 0.9 eV over the measured ones on average in our 15 tests, partly for want of spin–orbit coupling."]}, "notes": ["With Tl, Pb or Bi, TASK's gaps lay 0.9 eV over the measured ones on average in our 15 tests, partly for want of spin–orbit coupling."], "structure": {"cell": {"a": 6.492}, "sites": [["Pb", "4a", 0, 0, 0], ["Te", "4b", 0.5, 0.5, 0.5]], "relaxed_in": "r²SCAN+rVV10", "starting_structure": "a measured one from the Crystallography Open Database"}, "values": {"band_gap_in_TASK_in_eV": 1.68, "excess_of_the_least_direct_gap_over_the_band_gap_in_TASK_in_eV": 0}, "notes_on_the_results": {"notes": ["Band gap in TASK, by VASP, on the structure that r²SCAN+rVV10 gave: 1.68 eV, direct, at L.", "Band gap in r²SCAN+rVV10 itself, by our DFT code in the ground state: 1.02 eV, direct, at L."]}, "run_times": {"this_calculation": ["VASP, TASK ground state and band-edge search (2 atoms, 5×5×5 k-mesh): 46 s on 16 vCPUs (AMD EPYC)."]}}